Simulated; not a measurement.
{"formula": "AuSi", "space_group": "C2/m", "property": "electric field gradients and quadrupole couplings", "method": {"name": "r²SCAN", "program": "dft", "known_error": "These runs use's own PAW data, which differ from the ground state's."}, "notes": ["The gradients are for atoms at rest. Vzz is the tensor's principal value of largest size. A coupling is the size of eQVzz/h, for the isotope's tabulated quadrupole moment Q (Stone, IAEA, INDC(NDS)-0833, 2021).", "Spin–orbit coupling is left out, which can move the gradients at and beside Au. In our tests it moved some heavy elements' by next to nothing, and Bi's in Bi₂Se₃ by over half."], "caution": "Some of these results are doubtful; see the notes after them.", "values": {"sites": {"Au": {"Vzz_1e21_V_per_m2": 34.4, "asymmetry": 0.72, "Vzz_axis": "at 80° to its shortest bond (to Si)", "isotope": "197Au", "quadrupole_coupling_size_MHz": 455, "highest_NQR_line_MHz": 246}, "Si": {"Vzz_1e21_V_per_m2": -1.75, "asymmetry": 0.02}}}, "structure": {"cell": {"a": 5.242, "b": 8.757, "c": 3.855, "beta": 120.46}, "sites": [["Au", "4g", 0, 0.2089, 0], ["Si", "4i", 0.3501, 0, 0.1482]], "relaxed_in": "r²SCAN", "starting_structure": "a calculated one from the Alexandria database"}, "ground_state": {"method": "r²SCAN", "program": "dft", "energy_above_hull_meV_per_atom": 27, "magnetic_order": "none"}, "notes_on_the_results": {"notes": ["By Löwdin's projections in the DFT code, Au's d orbitals hold 9.61 electrons, and dxy + dx²−y² − (dxz + dyz)/2 − dz² is −0.20, with z along the axis of Vzz. These counts move charge from anions to cations, so they compare only between sites with like neighbours, and to about 0.03 electron. A positive imbalance makes Vzz more positive, but uneven p orbitals, which aren't counted, often outweigh it.", "The gradient at Au is less sure than the known error says. Those of linear gold(I) were 11 to 38% too small, and those of square-planar gold(III) up to 1.9 mm/s off, most of all where the measured one is near zero.", "At Si, a coarser mesh of k-points may change the gradient by up to a quarter, or by 0.04 × 10²¹ V/m² where it is small.", "The remaining notes are on the crystal's structure and ground state.", "Another structure of this formula, one from OQMD in space group Cmcm, lies 26 meV per atom below the crystal."]}, "run_times": {"this_property": ["r²SCAN single point with electric field gradients (4 atoms, 12,960 k-points): 63 s on 16 vCPUs (Intel Xeon).", "r²SCAN single point with electric field gradients on a coarser k-mesh as a check (4 atoms, 5,376 k-points): 98 s on 4 vCPUs (Intel Xeon).", "r²SCAN single point (4 atoms, 2,873 k-points): 10 s on 16 vCPUs (Intel Xeon).", "Together these used 26 vCPU-minutes."]}}